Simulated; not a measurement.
{"formula": "Rb2NaAuF6", "space_group": "I4/m", "property": "spin–orbit splittings at the band edges", "method": {"name": "r²SCAN with spin–orbit coupling", "program": "dft", "known_error": "In our tests on 11 semiconductors with no atom heavier than tellurium, r²SCAN's split-off energies were typically 5% under the measured ones (in Carrier and Wei, arXiv:cond-mat/0403409), while its gaps are usually too narrow, and its spin splittings have had only one test against measurement (Sakano et al., arXiv:1205.3005)."}, "notes": ["The bands, and so the gap, were made self-consistent with spin–orbit coupling, with no atom moved.", "The crystal has an inversion, which with time reversal keeps every level twofold, so no band's spins are split.", "Coordinates of k are in the reciprocal axes of the conventional cell.", "The remaining notes are on the crystal's structure and ground state.", "In our tests on compounds of Rh, Ir, Pd, Pt or Au with oxygen or a halogen, the gap in r²SCAN was typically 30 to 50% narrower than HSE06's, which may itself be too wide."], "values": {"r²SCAN_gap_without_the_coupling_eV": 1.87, "r²SCAN_gap_with_the_coupling_eV": 1.9, "valence_top_at": "near k = (0, 0, 0.33)", "conduction_bottom_at": "zone-boundary point k = (0.5, 0.5, 0.5)", "valence_spin_splitting_meV": 0, "valence_spin_splitting_coefficient_α_eV_Å": 0, "conduction_spin_splitting_meV": 0, "conduction_spin_splitting_coefficient_α_eV_Å": 0}, "structure": {"cell": {"a": 5.81, "c": 9.942}, "sites": [["Rb", "4d", 0, 0.5, 0.25], ["Na", "2a", 0, 0, 0], ["Au", "2b", 0, 0, 0.5], ["F", "4e", 0, 0, 0.2237], ["F", "8h", 0.2146, 0.3275, 0]], "relaxed_in": "r²SCAN", "starting_structure": "a calculated one from the Open Quantum Materials Database"}, "ground_state": {"method": "r²SCAN", "program": "dft", "energy_above_hull_meV_per_atom": 16, "magnetic_order": "none"}, "notes_on_the_results": {"notes": ["Without the coupling, neither edge is a threefold level that lies clear of the other bands, so no split-off energy is given."]}, "run_times": {"this_property": ["r²SCAN+SOC single point with band energies (10 atoms, 4×4×4 k-mesh, with a search for the band edges over many further k-points): 11 s on 16 vCPUs (Intel Xeon)."]}}